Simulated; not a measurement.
{"formula": "Rh5IrZn4", "space_group": "P4/mmm", "property": "relaxed structure and formation energy", "method": {"name": "r²SCAN", "program": "dft", "known_error": "On alloys and other crystals with few anions or none in our tests, it missed measured formation enthalpies by 0.05 eV per atom and volumes by 1.5% on average. Its competing phases and elements may have used any of our builds. Put on one zero, their energies agreed within 0.13 meV per atom in nine of ten, but about one magnetic run in fifty ended in another state."}, "notes": ["A learned potential took the relaxation's first steps, and DFT finished it. No distortion of lower symmetry was looked for, except any that an order of spins or orbitals brings, so the crystal may be unstable against one.", "The values with spin–orbit coupling rest on a further run, with no atom moved. All the others leave it out.", "The hull is built from a list of measured and predicted phases of these elements, in the same method. Most of those were relaxed by a learned potential and then loosely by DFT, which in a few left the potential's cell as it was.", "In our tests the cohesive energies of 22 transition metals missed by 0.4 eV per atom on average, and a compound carries its elements' errors in proportion.", "The states at the Fermi level are averaged over about 0.1 eV.", "A label such as Rh1 counts that element's sites, in the structure's order.", "The formation energy is relative to fcc Rh, fcc Ir and hcp Zn.", "Our list of phases has no other structure of this formula, so none was compared."], "values": {"formation_energy_eV_per_atom": -0.301, "energy_above_hull_meV_per_atom": 53, "cohesive_energy_eV_per_atom": 4.32, "band_gap_eV": 0.0, "states_at_fermi_level_per_eV_per_atom": 0.54, "unenhanced_sommerfeld_coefficient_mJ_per_K2_per_mol_of_atoms": 1.28, "density_g_per_cm3": 11.98, "volume_Å3_per_atom": 13.42, "magnetic_order": "none", "formation_energy_with_spin_orbit_eV_per_atom": -0.305, "band_gap_with_spin_orbit_eV": 0.0, "states_at_fermi_level_with_spin_orbit_per_eV_per_atom": 0.58, "dimensions_of_bonding": 3, "is_polar": false, "nearest_neighbours_Å": {"Rh–Zn": 2.56, "Rh–Ir": 2.69}, "neighbours": {"Rh1": "8 Zn at 2.57 Å and 6 Rh (4 at 2.89 and 2 at 3.11 Å)", "Rh2": "8 Zn (4 at 2.56 and 4 at 2.57 Å) and 6 Rh (4 at 2.89, 1 at 3.11 and 1 at 3.18 Å)", "Rh3": "4 Zn at 2.61 Å, 4 Ir at 2.69 Å and 4 Rh at 2.89 Å", "Ir": "8 Rh at 2.69 Å and 4 Ir at 2.89 Å [cuboctahedron]", "Zn1": "8 Rh at 2.57 Å and 4 Zn at 2.89 Å", "Zn2": "8 Rh (4 at 2.56 and 4 at 2.61 Å) and 4 Zn at 2.89 Å"}, "shortest_distances_of_other_pairs_Å": {"Ir–Zn": 3.39}, "lowest_mixture_of_other_formulas": [{"formula": "RhZn", "space_group": "Pm-3m", "share_of_atoms": 0.8, "formation_energy_eV_per_atom": -0.436, "structure_is_from": "the Materials Project"}, {"formula": "Rh4Ir5", "space_group": "I4/mmm", "share_of_atoms": 0.15, "formation_energy_eV_per_atom": -0.028, "structure_is_from": "OQMD"}, {"formula": "Rh2Ir", "space_group": "Immm", "share_of_atoms": 0.05, "formation_energy_eV_per_atom": -0.025, "structure_is_from": "Alexandria"}], "energy_above_that_mixture_meV_per_atom": 53}, "structure": {"cell": {"a": 2.889, "c": 16.083}, "sites": [["Rh", "1a", 0, 0, 0], ["Rh", "2g", 0, 0, 0.1931], ["Rh", "2g", 0, 0, 0.3909], ["Ir", "1d", 0.5, 0.5, 0.5], ["Zn", "2h", 0.5, 0.5, 0.0966], ["Zn", "2h", 0.5, 0.5, 0.2895]], "relaxed_in": "r²SCAN", "before_relaxation": {"source": "a calculated one from the Alexandria database", "space_group": "P4/mmm", "cell": {"a": 2.917, "c": 16.341}, "sites": [["Rh", "1a", 0, 0, 0], ["Rh", "2g", 0, 0, 0.1939], ["Rh", "2g", 0, 0, 0.3921], ["Ir", "1d", 0.5, 0.5, 0.5], ["Zn", "2h", 0.5, 0.5, 0.0969], ["Zn", "2h", 0.5, 0.5, 0.2904]]}}, "notes_on_the_results": {"notes": ["No lower state came from starting with parallel or opposed spins. The first, coarse run had moments, which died in the relaxation."]}, "run_times": {"relaxation_and_ground_state": ["The learned potential PET-MAD, first guess at the structure, which DFT may not use (10 atoms): 14 s on 4 vCPUs (AMD EPYC).", "r²SCAN single point, 6 runs (10 atoms): from 10 s (288 k-points, light settings) to 27 s (288 k-points, spin-polarised, light settings) on 4 vCPUs, summing to 1.7 min.", "r²SCAN single point, 4 runs (20 atoms, 144 k-points, spin-polarised, light settings): 10 to 17 s each on 16 vCPUs (AMD EPYC), summing to 56 s.", "r²SCAN relaxation, 2 runs (10 atoms, 324 k-points, spin-polarised, 5 steps): 13 to 15 s each on 16 vCPUs (AMD EPYC).", "r²SCAN single point with band energies (10 atoms, 392 k-points, bands at 175 k-points): 9 s on 16 vCPUs (AMD EPYC).", "r²SCAN single point with density of states (10 atoms, 162 k-points, 1,296-point k-mesh for the density of states): 20 s on 4 vCPUs (AMD EPYC).", "r²SCAN+SOC single point with density of states (10 atoms, 162 k-points, 1,296-point k-mesh for the density of states): 24 s on 16 vCPUs (AMD EPYC).", "Together these used 40 vCPU-minutes."]}}